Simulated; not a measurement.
{"formula": "Mn4InSnC2", "space_group": "P-6m2", "property": "orbital make-up of the electronic states", "method": {"name": "r²SCAN, with Löwdin's projections of the states", "program": "our DFT code", "known_error": "In our tests on 61 crystals, our DFT code and VASP agreed within 0.05 eV on a centre and 1 point on a share nine times in ten, but another choice of orbitals often changes a share by 10 to 60% of itself, and typically moves a centre by 0.1 eV, or by 0.3 for an early metal's d and 0.7 for a metal's p."}, "notes": ["Our DFT code projects the states on free atoms' orbitals, made orthogonal by Löwdin's method, and our own script averages over energy, so counts and shares are approximate.", "A shell's centre is the mean energy of the middle 80% of its filled states, over all its element's atoms, and its marks are the means around their 10% and 90% points. Its count includes its share of the bonds, so a formally empty shell has one too.", "Energies are from the Fermi level, and states are counted down to −12 eV, or −17 for In 5s, In 5p, Sn 5s, Sn 5p and C 2p. A shell may have gaps between its marks, so its centre is a mean and needn't be a level. Weight in a distant band can pull a mark far out, and the centre too.", "Densities of states are of both spins, and are converged to about 5%, except beside narrow peaks and in dips. Those at the Fermi level are averaged over about 0.1 eV, so beside a steep edge they take in its tail.", "The rest of the states lies in shells that aren't named, such as most elements' outer s, or in no orbital, as between the atoms. Most metals' empty p shells aren't projected on, so their neighbours' counts and shares take in part of that weight.", "These states are calculated without spin–orbit coupling, which would split In 5p and Sn 5p.", "The remaining notes are on the crystal's structure and ground state.", "r²SCAN puts grey tin, the reference for Sn, about 0.1 eV per atom too far below white tin, the metal (against the real difference in Mehl et al., arXiv:2010.07168). So a metal's formation energy can be about 0.1 eV too high for each Sn atom, as our fit to measured intermetallics also finds, with a wide scatter. That changes its energy above the hull only where elemental Sn is a competing phase.", "r²SCAN can give a metal moments that are too large, or that the real one lacks, and can choose the wrong order."], "structure": {"cell": {"a": 3.055, "c": 13.087}, "sites": [["Mn", "2g", 0, 0, 0.322], ["Mn", "2h", "1/3", "2/3", 0.1733], ["In", "1a", 0, 0, 0], ["Sn", "1d", "1/3", "2/3", 0.5], ["C", "2i", "2/3", "1/3", 0.2462]], "relaxed_in": "r²SCAN", "starting_structure": "a calculated one from the Open Quantum Materials Database"}, "values": {"filled_shells": {"Mn 3d": {"electrons_per_atom": 5.6, "centre_eV": -2.98, "lower_mark_eV": -5.6, "upper_mark_eV": -1.0}, "In 5s": {"electrons_per_atom": 1.1, "centre_eV": -6.32, "lower_mark_eV": -9.7, "upper_mark_eV": -2.5}, "In 5p": {"electrons_per_atom": 2.3, "centre_eV": -3.97, "lower_mark_eV": null, "upper_mark_eV": -1.2}, "Sn 5s": {"electrons_per_atom": 1.5, "centre_eV": -7.73, "lower_mark_eV": -11.4, "upper_mark_eV": -2.1}, "Sn 5p": {"electrons_per_atom": 2.8, "centre_eV": -4.3, "lower_mark_eV": null, "upper_mark_eV": -1.3}, "C 2p": {"electrons_per_atom": 3.4, "centre_eV": -5.33, "lower_mark_eV": -6.9, "upper_mark_eV": -3.4}}, "states_at_the_fermi_level_per_eV_per_atom": 0.38, "mean_states_per_eV_per_atom_in_ranges_from_the_fermi_level": {"−1.5 to 0 eV": 0.41, "−0.3 to 0 eV": 0.41, "0 to 0.3 eV": 0.41, "0 to 1.5 eV": 0.73}, "shares_at_the_fermi_level_percent": {"Mn 3d": 70, "Sn 5p": 8, "In 5p": 5, "C 2p": 5, "Sn 5s": 3, "In 5s": 1, "the rest": 7}, "states_at_the_fermi_level_per_eV_per_atom_of_its_element": {"Mn 3d": 0.54, "In 5s": 0.023, "In 5p": 0.16, "Sn 5s": 0.1, "Sn 5p": 0.26, "C 2p": 0.075}}, "ground_state": {"method": "r²SCAN", "program": "our DFT code", "energy_above_hull_meV_per_atom": 95, "magnetic_order": "antiferromagnetic"}, "notes_on_the_results": {"notes": ["Part of In 5p lies far down, among the s bands, which pull its lower mark down to −8.5 eV, so that isn't given as a value.", "Part of Sn 5p lies far down, among the s bands, which pull its lower mark down to −9.3 eV, so that isn't given as a value.", "Within 1.5 eV of the Fermi level the density of states, per eV and atom and averaged over about 0.1 eV, is highest (0.89) at +1.35 eV. Within 1.5 eV of the Fermi level it is lowest (0.29) at −0.40 eV."]}, "run_times": {"this_property": ["Our DFT code, r²SCAN single point with density of states (16 atoms, 507 k-points, 1,875-point k-mesh for the density of states, spin-polarised): 1.8 min on 16 vCPUs (Intel Xeon)."]}}